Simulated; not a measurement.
{"formula": "Ca2AuAl", "space_group": "Amm2", "property": "electric field gradients and quadrupole couplings", "method": {"name": "r²SCAN", "program": "dft", "known_error": "These runs use's own PAW data, which differ from the ground state's."}, "notes": ["The gradients are for atoms at rest. Vzz is the tensor's principal value of largest size. A coupling is the size of eQVzz/h, for the isotope's tabulated quadrupole moment Q (Stone, IAEA, INDC(NDS)-0833, 2021). A site's number counts its element's sites in the structure's order.", "Spin–orbit coupling is left out, which can move the gradients at and beside Au. In our tests it moved some heavy elements' by next to nothing, and Bi's in Bi₂Se₃ by over half."], "caution": "Some of these results are doubtful; see the notes after them.", "structure": {"cell": {"a": 4.437, "b": 4.381, "c": 11.039}, "sites": [["Ca", "2a", 0, 0, 0], ["Ca", "2b", 0.5, 0, 0.2933], ["Au", "2a", 0, 0, 0.7077], ["Al", "2b", 0.5, 0, 0.5891]], "relaxed_in": "r²SCAN", "starting_structure": "a calculated one from the Alexandria database"}, "values": {"sites": {"Ca1": {"Vzz_1e21_V_per_m2": -0.38, "asymmetry": 0.04, "isotope": "43Ca", "quadrupole_coupling_size_MHz": 0.373, "highest_NQR_line_MHz": 0.08}, "Ca2": {"Vzz_1e21_V_per_m2": -0.82, "asymmetry": 0.01, "isotope": "43Ca", "quadrupole_coupling_size_MHz": 0.812, "highest_NQR_line_MHz": 0.174}, "Au": {"Vzz_1e21_V_per_m2": -22.8, "asymmetry": 0.64, "Vzz_axis": "along a", "isotope": "197Au", "quadrupole_coupling_size_MHz": 301, "highest_NQR_line_MHz": 161}, "Al": {"Vzz_1e21_V_per_m2": 1.69, "asymmetry": 0.38, "isotope": "27Al", "quadrupole_coupling_size_MHz": 5.99, "highest_NQR_line_MHz": 1.75}}}, "ground_state": {"method": "r²SCAN", "program": "dft", "energy_above_hull_meV_per_atom": 64, "magnetic_order": "none"}, "notes_on_the_results": {"notes": ["By Löwdin's projections in the DFT code, Au's d orbitals hold 9.65 electrons, and dxy + dx²−y² − (dxz + dyz)/2 − dz² is +0.05, with z along the axis of Vzz. These counts move charge from anions to cations, so they compare only between sites with like neighbours, and to about 0.03 electron. A positive imbalance makes Vzz more positive, but uneven p orbitals, which aren't counted, often outweigh it.", "The gradient at Au is less sure than the known error says. Those of linear gold(I) were 11 to 38% too small, and those of square-planar gold(III) up to 1.9 mm/s off, most of all where the measured one is near zero.", "At Ca1, Ca2 and Al, a coarser mesh of k-points may change the gradient by up to a quarter, or by 0.04 × 10²¹ V/m² where it is small."]}, "run_times": {"this_property": ["r²SCAN single point with electric field gradients (4 atoms, 9,600 k-points): 4.5 min on 4 vCPUs (Intel Xeon).", "r²SCAN single point with electric field gradients on a coarser k-mesh as a check (4 atoms, 3,960 k-points): 3.1 min on 4 vCPUs (Intel Xeon).", "r²SCAN single point (4 atoms, 1,944 k-points): 47 s on 4 vCPUs (AMD EPYC).", "Together these used 34 vCPU-minutes."]}}